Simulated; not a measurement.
{"formula": "BaZr2F10", "space_group": "C2/c", "property": "electric field gradients and quadrupole couplings", "method": {"name": "r²SCAN", "program": "dft", "known_error": "In our tests on 74 crystals, 83 quadrupole couplings of various elements lay typically 10% from the measured ones, and within 25% four times in five, though small ones can be far off."}, "notes": ["The gradients are for atoms at rest. Vzz is the tensor's principal value of largest size. A coupling is the size of eQVzz/h, for the isotope's tabulated quadrupole moment Q (Stone, IAEA, INDC(NDS)-0833, 2021). A site's number counts its element's sites in the structure's order.", "The remaining notes are on the crystal's structure and ground state.", "The gap of a halide in r²SCAN is typically 25 to 35% too narrow, by our tests."], "structure": {"cell": {"a": 6.065, "b": 15.64, "c": 8.79, "beta": 106.6}, "sites": [["Ba", "4e", 0, 0.07, 0.25], ["Zr", "8f", 0.1875, 0.3447, 0.0973], ["F", "4e", 0, 0.2988, 0.25], ["F", "4e", 0, 0.7984, 0.25], ["F", "8f", 0.1123, 0.3601, 0.5632], ["F", "8f", 0.148, 0.2068, 0.0697], ["F", "8f", 0.1944, 0.0551, 1.0002], ["F", "8f", 0.2417, 0.4328, 0.2662]], "relaxed_in": "r²SCAN", "starting_structure": "a measured one from the Crystallography Open Database"}, "values": {"sites": {"Ba": {"Vzz_1e21_V_per_m2": -1.53, "asymmetry": 0.75, "Vzz_axis": "at 53° to its shortest bond (to F)", "isotope": "137Ba", "quadrupole_coupling_size_MHz": 8.74, "highest_NQR_line_MHz": 4.77}, "Zr": {"Vzz_1e21_V_per_m2": 4.97, "asymmetry": 0.74, "isotope": "91Zr", "quadrupole_coupling_size_MHz": 21.1, "highest_NQR_line_MHz": 5.84}, "F1": {"Vzz_1e21_V_per_m2": 7.13, "asymmetry": 0.1}, "F2": {"Vzz_1e21_V_per_m2": 6.63, "asymmetry": 0.02}, "F3": {"Vzz_1e21_V_per_m2": 3.91, "asymmetry": 0.25}, "F4": {"Vzz_1e21_V_per_m2": 4.36, "asymmetry": 0.7}, "F5": {"Vzz_1e21_V_per_m2": 4.1, "asymmetry": 0.33}, "F6": {"Vzz_1e21_V_per_m2": 4.56, "asymmetry": 0.47}}}, "ground_state": {"method": "r²SCAN", "program": "dft", "energy_above_hull_meV_per_atom": 14, "magnetic_order": "none"}, "run_times": {"this_property": ["r²SCAN single point with electric field gradients (26 atoms, 96 k-points): 13 s on 16 vCPUs (AMD EPYC)."]}}